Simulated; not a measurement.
{"formula": "ZrNiSn", "space_group": "F-43m", "property": "the gap and the moments in a hybrid functional", "method": {"name": "a hybrid functional, starting from the crystal as relaxed in r²SCAN", "program": "dft", "settings": {"hybrid": "B3LYP"}, "run_in": "B3LYP", "as_run": ["The DFT code calculated the crystal as relaxed in r²SCAN, with no atom moved, in B3LYP, which has 20% exact exchange at every range, with parameters fitted to molecules."], "in_general": "Bands and any moments are made self-consistent in the hybrid from the ground state's magnetic order, with atoms held and without spin–orbit coupling. The less a crystal screens, the more exact exchange it needs. In our tests against 125 nonmagnetic solids' measured gaps, HSE06 was mostly nearer where PBE0 gave under 5 eV, which averaged 0.5 too wide. PBE0 was nearer above. Beyond 6.5 eV both fell short. The DFT code gives the levels and the moments, and our own scripts find the band edges among them."}, "notes": ["The DFT code calculated the crystal as relaxed in r²SCAN, with no atom moved, in B3LYP, which has 20% exact exchange at every range, with parameters fitted to molecules."], "values": {"band_gap_by_B3LYP_in_eV": 1.07}, "structure": {"cell": {"a": 6.114}, "sites": [["Zr", "4a", 0, 0, 0], ["Ni", "4c", 0.25, 0.25, 0.25], ["Sn", "4b", 0.5, 0.5, 0.5]], "relaxed_in": "r²SCAN", "starting_structure": "a calculated one from the Materials Project"}, "notes_on_the_results": {"notes": ["Band gap (B3LYP): 1.07 eV, indirect, from Γ to X. The least direct gap is 1.64 eV, at X. r²SCAN's own gap is 0.61 eV, and its least direct gap is 1.16 eV."]}, "run_times": {"this_calculation": ["B3LYP single point (3 atoms, 7×7×7 k-mesh): 12 s on 16 vCPUs (AMD EPYC).", "B3LYP single point with band energies (3 atoms, 7×7×7 k-mesh, bands at 2 k-points): 30 s on 16 vCPUs (AMD EPYC).", "Together these used 11 vCPU-minutes."]}}